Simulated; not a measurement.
{"formula": "TiCo3Ir2Al2", "space_group": "P-4m2", "property": "Bader charges", "method": {"name": "r²SCAN, with Bader's analysis of the density", "program": "our DFT code", "known_error": "In our tests on over 100 crystals, our DFT code's and VASP's mean charges of an element differed by 0.01 e in the median, and by about 0.3 e at most, in perchlorates, where our DFT code's match a calculation with all the electrons."}, "notes": ["Sites are numbered by element in the order of the structure's list, and are given only where an element's atoms differ by 0.05 e or more.", "A Bader charge is not an oxidation state: in a salt it's usually smaller, and in an alloy it also counts how the atoms share the space.", "Our own script averages the atoms' charges, and gives any maximum of the density on a bond between two like atoms of a non-metal or metalloid to those atoms.", "Electrons between the atoms, as in an electride, count as an atom's unless the density has a maximum there.", "The values leave out spin–orbit coupling.", "The remaining notes are on the crystal's structure and ground state.", "r²SCAN puts the magnetic metals Cr, Fe and Co too low in energy beside many of their compounds, so one that has been made can seem unstable, most of all where that element is among its competing phases.", "r²SCAN can give a metal moments that are too large, or that the real one lacks, and can choose the wrong order."], "structure": {"cell": {"a": 4.19, "c": 5.904}, "sites": [["Ti", "1a", 0, 0, 0], ["Co", "1c", 0.5, 0.5, 0.5], ["Co", "2g", 0, 0.5, 0.263], ["Ir", "2g", 0, 0.5, 0.7493], ["Al", "1b", 0.5, 0.5, 0], ["Al", "1d", 0, 0, 0.5]], "relaxed_in": "r²SCAN", "starting_structure": "a calculated one from the Open Quantum Materials Database"}, "values": {"mean_charges_e": {"Ti": 1.51, "Co": -0.16, "Ir": -2.56, "Al": 2.05}, "charges_of_unlike_sites_e": {"Co1": 0.32, "Co2": -0.41}, "mean_basin_volumes_Å3": {"Ti": 8.6, "Co": 12.3, "Ir": 23.9, "Al": 5.1}}, "ground_state": {"method": "r²SCAN", "program": "our DFT code", "energy_above_hull_meV_per_atom": 83, "magnetic_order": "ferromagnetic"}, "run_times": {"this_property": ["Our DFT code, r²SCAN single point with Bader charges (8 atoms, 864 k-points, spin-polarised): 2.2 min on 4 vCPUs (AMD EPYC)."]}}